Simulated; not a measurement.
{"formula": "CsLu7Se11", "space_group": "Cmce", "property": "relaxed structure and ground state", "method": {"name": "rVV10", "program": "VASP 6.6.1", "in_general": "The crystal is relaxed with density functional theory in VASP, a plane-wave PAW code, using rVV10, a nonlocal van der Waals functional, with spin. DFT starts from a learned potential's guess (PET-MAD or PET-OMat) where that lies near the starting structure, and from the starting structure too where the guess goes far. A few collinear magnetic orders are tried wherever a moment survives, and the relaxation keeps the starting symmetry unless such an order lowers it. All this is at 0 K, for perfectly ordered crystals, without zero-point energy, spin–orbit coupling or a Hubbard U. VASP gives the energies, forces and stresses, and our own optimiser moves the atoms and the cell, with the stress corrected for the finite cutoff."}, "values": {"volume_Å3_per_atom": 29.08, "density_g_per_cm3": 6.69, "formation_energy_eV_per_atom": -1.764, "band_gap_eV": 1.43, "least_direct_gap_eV": 1.53, "magnetic_order": "none"}, "structure": {"cell": {"a": 16.004, "b": 14.016, "c": 19.708}, "sites": [["Cs", "8f", 0, 0.0861, 0.0937], ["Lu", "8c", 0.25, 0.25, 0], ["Lu", "8d", 0.3746, 0, 0], ["Lu", "8f", 0, 0.0948, 0.6756], ["Lu", "16g", 0.1265, 0.1746, 0.3283], ["Lu", "16g", 0.2454, 0.0816, 0.8406], ["Se", "8e", 0.25, 0.2596, 0.25], ["Se", "8f", 0, 0.0762, 0.4111], ["Se", "8f", 0, 0.2367, 0.245], ["Se", "16g", 0.1241, 0.1643, 0.5819], ["Se", "16g", 0.1249, 0.1698, 0.9177], ["Se", "16g", 0.1282, 0.0009, 0.7473], ["Se", "16g", 0.248, 0.086, 0.417]], "relaxed_in": "rVV10", "starting_structure": "a measured one from the Crystallography Open Database", "before_relaxation": {"space_group": "Cmce", "cell": {"a": 15.849, "b": 13.858, "c": 19.509}, "sites": [["Cs", "8f", 0, 0.0869, 0.0931], ["Lu", "8c", 0.25, 0.25, 0], ["Lu", "8d", 0.3752, 0, 0], ["Lu", "8f", 0, 0.0953, 0.6754], ["Lu", "16g", 0.1266, 0.1742, 0.3281], ["Lu", "16g", 0.2456, 0.0816, 0.8405], ["Se", "8e", 0.25, 0.2606, 0.25], ["Se", "8f", 0, 0.0756, 0.4104], ["Se", "8f", 0, 0.237, 0.2459], ["Se", "16g", 0.1244, 0.1634, 0.5818], ["Se", "16g", 0.1264, 0.1703, 0.9175], ["Se", "16g", 0.1288, 0.0015, 0.7468], ["Se", "16g", 0.2468, 0.0861, 0.417]]}}, "measured": ["Measured at an unlisted temperature: a = 15.849 Å, b = 13.858 Å and c = 19.509 Å (Lin et al., Inorganic Chemistry, 2012; COD 4328907). The relaxed volume is 3.2% larger. In the measured cell, the relaxed fractional coordinates put every atom within 0.03 Å of its measured place."], "notes_on_the_results": {"notes": ["Relaxed CsLu₇Se₁₁: space group Cmce, 76 atoms in the primitive cell, 29.08 Å³ per atom, 6.69 g/cm³", "Neighbours: Cs has 11 Se at 3.65 to 4.17 Å. Lu1, Lu2, Lu3 and Lu4 have 6 Se at 2.73 to 2.94 Å [LuSe₆ octahedron, angles 84 to 99°]. Lu5 has 6 Se at 2.75 to 2.89 Å and 1 Lu at 3.57 Å [LuSe₆ octahedron, angles 85 to 96°]. Se1 has 4 Lu (2 at 2.78 and 2 at 2.85 Å). Se2 has 5 Lu (2 at 2.87 and 3 at 2.94 Å). Se3 has 3 Lu (1 at 2.73 and 2 at 2.75 Å) and 1 Cs at 3.65 Å. Se4 and Se6 have 4 Lu at 2.81 to 2.89 Å and 1 Cs at 3.94 to 4.03 Å. Se5 has 3 Lu (1 at 2.75, 1 at 2.80 and 1 at 2.81 Å) and 2 Cs at 4.11 and 4.17 Å. Se7 has 4 Lu (1 at 2.79, 2 at 2.82 and 1 at 2.89 Å) and 1 Cs at 4.04 Å.", "Formation energy: −1.764 eV per atom, from bcc Cs (space group Im-3m), hcp Lu (space group P6_3/mmc) and trigonal Se (space group P3_121).", "Magnetism: no moments survive from a start with parallel spins.", "Band gap (rVV10): 1.43 eV, indirect, from Γ to the zone-boundary point k = (1, 0, 0). The least direct gap is 1.53 eV, at Γ. Here k is in the reciprocal axes of the conventional cell."]}, "run_times": {"this_calculation": ["The learned potential PET-MAD, first guess at the structure, which DFT may not use (76 atoms): 16 s on 4 vCPUs (AMD EPYC).", "VASP, rVV10 single point, 2 runs (76 atoms): 38 min (4 k-points, spin-polarised, light settings) and 1.8 h (16 k-points) on 32 vCPUs.", "The learned potential PET-OMat, finite-difference Hessian to precondition DFT's relaxation (76 atoms): 16 s on 4 vCPUs (Intel Xeon).", "VASP, rVV10 relaxation (76 atoms, 4 k-points, 5 steps): 93 min on 32 vCPUs (AMD EPYC).", "VASP, rVV10 single point with band energies (76 atoms, 8 k-points, bands at 20 k-points): 3.4 h on 32 vCPUs (Intel Xeon).", "Together these used 235 vCPU-hours."]}}